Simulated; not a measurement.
{"subject": "Diffusion of one Cu adatom on bare rutile TiO₂(110)", "series": ["Adatoms on bare rutile TiO₂(110), in which the adatom changes", "Cu adatoms on bare faces of compounds and semiconductors, in which the substrate changes"], "substrate": "The cell has Ti₃₆H₁₂O₇₈ and one adatom, in 10.97 × 10.97 Å at 72°, and is 25.6 Å high. The slab was cut from the bulk crystal, with 3 trilayers, of which the lowest is held. Its back has split water, which stands in for the crystal below. Its lattice constants are r²SCAN+rVV10's. Binding on this face swings with the number of layers. On the bare slab, split water is bound about 0.1 eV (8%) more strongly than the mean for six and seven layers, and NH₃ within 2% of it. The slab's highest filled level lies in its lower half, about 0.3 eV inside the upper half's gap. The clean slab was relaxed in each semilocal method, also from one random shake, which found nothing lower by over 0.02 eV.", "method": {"r²SCAN+rVV10": "Plane-wave PAW in the DFT code, with a cutoff of 570 eV (the middle of a smooth one), 2 × 2 k-points centred on Γ, Gaussian smearing of 0.01 eV extrapolated to zero, and a dipole correction. Spin is collinear, with a free moment. Each site and saddle is converged to 0.03 eV/Å on DFT's own forces, and each saddle's DFT curvature along its path is negative or nearly zero, unless a doubt says otherwise. Forces had an SCF tolerance of 1e-6 eV an atom, which is looser than the default. Each energy had the default, and the program's search for lower electronic states.", "rev-vdW-DF2": "Converged in the same way in the same cell, with a cutoff of 510 eV. r²SCAN+rVV10's points didn't give its barriers, so it had a search of its own, from those paths.", "PBEsol": "Converged in the same way in the same cell, with a cutoff of 510 eV. Its points began at r²SCAN+rVV10's, and it had no search of its own for other sites or paths.", "HSE06+D3(BJ)": "Single points on r²SCAN+rVV10's structures, at 510 eV, with the search for lower electronic states. D3 has its published weights, under which its coefficients can jump along a path, so the barriers are HSE06's without it. Only each route's highest saddle was repeated.", "search": "The learned potential PET-MAD-S v1.6.0, corrected to this case's 49 r²SCAN+rVV10 points, proposed the structures. From 16 unlike places it found 3 sites and traced 6 paths between sites. Exchange with the surface's atoms isn't covered. Every energy here is DFT's, but which sites a saddle joins, and the stability of each point in other directions, rest on that corrected potential. Routes that stop at a minimum beneath the surface weren't sought.", "left_out": "The energies have no zero-point or thermal part, and no spin–orbit coupling. The cell is neutral, and the surface has no defects but those named."}, "known_errors": ["Against 87 measured barriers on flat faces, mostly of metals, r²SCAN+rVV10's median error is 26% (0.08 eV), more often too high than too low, which misses our mark of 20%. Between cases that share an adatom or a substrate and differ by over 0.1 eV, it has the right order in 169 of 186 pairs, with a mean error of 47% of the mean difference. The measurements have errors too, and those of different laboratories sometimes differ severalfold. Only 9 of them aren't on metals (Ge(001), Si(001), TiO2(110), graphene), and there the median error is 31% (0.09 eV), or 26% in PBEsol.", "Against 26 measured adsorption energies of metal atoms, nearly all on metals, r²SCAN+rVV10's median error is 26% (0.53 eV; always guessing the measured median gives 15%), and it binds too strongly in 21. That misses our mark of 10%.", "A harder search from other starts, begun on another potential, was made for 19 random cases of this sort (4 slower ones, on the less symmetric faces above all, had not ended, and may do worse). It changed 1 of 18 barriers by over 0.03 eV (+0.12 eV), and 3 more had a value in only one of the searches. Rearranged structures are only met by chance, and it met one over 0.1 eV below the usual search's lowest in 4 of those cases. In one its lowest site was 0.1 eV (3%) lower.", "Thicker or wider slabs of this sort weren't tried with an adatom."], "meanings": "An adsorption energy is from the clean slab and the free atom, and is negative where the atom binds. A barrier for hopping is the highest saddle on the lowest route that was found from the adatom's lowest site to a copy of it, less that site's energy. A structure counts as rearranged, and not as a site, if an atom of the slab has left its place, or if the adatom lies over 2 Å below where it would touch the slab from above (by covalent radii).", "doubts": ["Some of these results are doubtful; see the notes after them."], "energies_eV": {"barrier for hopping, in the easiest direction": {"r²SCAN+rVV10": 0.481, "rev-vdW-DF2": 0.54, "PBEsol": 0.497, "HSE06": 0.497}, "barrier for hopping, in any other direction": {"r²SCAN+rVV10": 1.32, "rev-vdW-DF2": 1.201, "PBEsol": 1.35, "HSE06": 1.14}, "adsorption energy": {"r²SCAN+rVV10": -2.102, "rev-vdW-DF2": -1.829, "PBEsol": -2.141, "HSE06+D3(BJ)": -1.451}}, "agreement_between_methods": ["The barrier for hopping spans 0.059 eV among these 4 methods, or 12% of their mean size.", "The adsorption energy spans 0.690 eV among these 4 methods, or 37% of their mean size.", "They agree on the sign of each energy that more than one of them gives."], "rates_per_second": {"about": "At 25, 100, 250 and 400 °C, for crossing one copy of that saddle from the site that its barrier counts from, by transition-state theory with no tunnelling or recrossing. Every method takes r²SCAN+rVV10's prefactors, which treat the adatom alone, on a held slab, as a quantum harmonic oscillator. The prefactors haven't been checked against measurements, and an error of 0.1 eV in a barrier changes a rate 49-fold at 25 °C and 5.6-fold at 400 °C.", "hopping, in the easiest direction": {"prefactor": "3.0e12, 2.9e12, 2.9e12, 2.9e12 (from vibrations of 1.7, 6.0 and 7.7 THz at the site, and 4.6 and 6.1 THz across the saddle)", "r²SCAN+rVV10": "2.2e4, 9.4e5, 6.8e7, 7.2e8", "rev-vdW-DF2": "2.2e3, 1.5e5, 1.8e7, 2.6e8", "PBEsol": "1.2e4, 5.7e5, 4.7e7, 5.5e8", "HSE06": "1.2e4, 5.7e5, 4.7e7, 5.5e8", "fastest_over_slowest": "9.9, 6.3, 3.7, 2.8"}, "hopping, in any other direction": {"prefactor": "7.1e12, 7.0e12, 6.8e12, 6.8e12 (from vibrations of 1.7, 6.0 and 7.7 THz at the site, and 2.1 and 5.6 THz across the saddle)", "r²SCAN+rVV10": "3.5e-10, 1.0e-5, 1.3e0, 8.9e2", "rev-vdW-DF2": "3.6e-8, 4.2e-4, 1.8e1, 6.9e3", "PBEsol": "1.1e-10, 4.1e-6, 6.7e-1, 5.3e2", "HSE06": "3.8e-7, 2.8e-3, 7.1e1, 2.0e4", "fastest_over_slowest": "3.5e3, 6.9e2, 1.1e2, 37"}}, "routes_in_r²SCAN+rVV10": {"barrier for hopping, in the easiest direction": "The route runs along the [001] rows. On the corrected potential the route has 2 moves, of 2.4 and 2.4 Å, and advances by (2.4, 1.7) Å.", "barrier for hopping, in any other direction": "The route runs across the [001] rows. On the corrected potential the route has 3 moves, of 2.4, 3.0 and 2.4 Å, and advances by (-1.5, 7.0) Å."}, "sites_and_saddles_in_r²SCAN+rVV10": {"lowest site": {"nearest_neighbours_A": "2 O at 1.84, 1 Ti at 2.47", "height_over_the_clean_slab's_outermost_atom_A": 1.1, "most_displaced_atom_of_the_slab": "Ti, by 0.31 Å", "adatom's_Bader_charge_e": 0.78, "adatom's_Hirshfeld_moment_muB": 0.0, "atoms_around_the_adatom_A": "Cu 0.00 0.00 0.00; O -1.24 -0.91 -1.01; O 1.24 0.91 -1.01; Ti 0.00 0.00 -2.47; O 1.18 -1.61 -2.20; O -1.18 1.61 -2.20; Ti -2.40 -1.76 -2.11; Ti 2.40 1.76 -2.11; O -1.18 -0.87 -3.63; O 1.18 0.86 -3.63"}, "saddle of the hop in the easiest direction": {"energy_over_the_lowest_site_eV": 0.481, "nearest_neighbours_A": "1 O at 1.90, 1 O at 1.97, 1 O at 2.31, 1 Ti at 2.68, 1 Ti at 2.77, 1 Ti at 2.97", "height_over_the_clean_slab's_outermost_atom_A": 0.56, "most_displaced_atom_of_the_slab": "O, by 0.19 Å", "adatom's_Bader_charge_e": 0.76, "adatom's_Hirshfeld_moment_muB": 0.0, "cell's_moment_muB": 0.5, "adatom's_rough_share_of_the_motion_along_the_path": 0.88, "atoms_around_the_adatom_A": "Cu 0.00 0.00 0.00; O -0.86 1.61 -0.54; O -0.73 -1.04 -1.51; O 1.58 0.68 -1.54; Ti 1.23 -1.23 -2.04; Ti -2.07 0.67 -1.71; Ti 0.42 2.42 -1.67; O -3.16 -0.23 -0.58; O -0.77 1.45 -3.11; O 0.67 -3.01 -1.71; O 1.58 3.24 -0.57; Ti -1.27 -2.86 -1.99; O 3.08 -1.25 -1.71; Ti 3.50 0.65 -1.99; O 1.10 -1.08 -3.81"}, "saddle of the hop in another direction": {"energy_over_the_lowest_site_eV": 1.32, "nearest_neighbours_A": "1 O at 1.99, 1 O at 2.07, 2 Ti at 2.68", "height_over_the_clean_slab's_outermost_atom_A": 0.71, "most_displaced_atom_of_the_slab": "O, by 0.20 Å", "adatom's_Bader_charge_e": 0.67, "adatom's_Hirshfeld_moment_muB": 0.07, "cell's_moment_muB": 0.5, "highest_filled_and_lowest_empty_level_at_the_sampled_k_points_from_the_vacuum_eV": {"HSE06+D3(BJ)": [-4.29, -4.19]}, "adatom's_rough_share_of_the_motion_along_the_path": 0.91, "atoms_around_the_adatom_A": "Cu 0.00 0.00 0.00; O -0.66 0.89 -1.65; O 0.75 -1.03 -1.63; Ti 1.31 0.83 -2.18; Ti -1.19 -1.00 -2.18; O -0.67 3.41 -0.68; O -3.06 1.66 -0.68; Ti -1.88 2.56 -1.76; O 1.71 2.65 -1.81; O -3.05 -0.84 -1.81; O 3.16 -1.81 -0.68; O 0.77 -3.57 -0.68; O 3.16 0.68 -1.82; O -1.61 -2.81 -1.82; Ti 1.98 -2.71 -1.75"}, "other site 1": {"energy_over_the_lowest_site_eV": 0.469, "nearest_neighbours_A": "1 O at 1.91, 2 O at 2.05, 1 Ti at 2.59, 1 Ti at 2.82, 1 Ti at 2.83", "height_over_the_clean_slab's_outermost_atom_A": 0.47, "most_displaced_atom_of_the_slab": "Ti, by 0.21 Å", "adatom's_Bader_charge_e": 0.76, "adatom's_Hirshfeld_moment_muB": 0.0, "cell's_moment_muB": 0.5, "atoms_around_the_adatom_A": "Cu 0.00 0.00 0.00; O -1.10 1.50 -0.44; O -0.95 -1.14 -1.42; O 1.38 0.56 -1.41; Ti 1.02 -1.38 -1.95; Ti -2.27 0.53 -1.59; Ti 0.18 2.33 -1.59; O -3.39 -0.35 -0.48; O -0.98 1.34 -3.01; O 1.36 3.13 -0.48; O 0.44 -3.14 -1.63; O 2.87 -1.36 -1.63; Ti -1.50 -2.96 -1.90; Ti 3.28 0.54 -1.90; O 0.88 -1.19 -3.72"}}, "in_the_other_searches": {"rev-vdW-DF2": {"lowest site": {"nearest_neighbours_A": "2 O at 1.84, 1 Ti at 2.51", "size_of_the_adatom's_moment_muB": 0.0}, "saddle of the easiest hop": {"nearest_neighbours_A": "1 O at 1.92, 1 O at 2.05, 1 O at 2.17, 1 Ti at 2.67, 1 Ti at 2.83, 1 Ti at 2.91", "size_of_the_adatom's_moment_muB": 0.0}}}, "clean_surface": {"band_edges_on_a_Γ_centred_2x2_mesh_from_the_vacuum_eV": {"r²SCAN+rVV10": [-7.53, -5.3], "HSE06+D3(BJ)": [-8.27, -4.88]}, "the_same_at_the_k_points_of_the_adatom's_runs,_which_can_miss_the_edges": {"r²SCAN+rVV10": [-7.53, -5.3], "HSE06+D3(BJ)": [-8.27, -4.88]}}, "free_atom": {"moment_muB": {"r²SCAN+rVV10": 1.0, "rev-vdW-DF2": 1.0, "PBEsol": 1.0, "HSE06+D3(BJ)": 1.0}}, "notes_on_the_results": {"doubts": ["For the saddle of the hop in another direction, the program warned in r²SCAN+rVV10 that it couldn't confirm the electronic state as the lowest.", "In r²SCAN+rVV10 the lowest site, saddle of the hop in the easiest direction, saddle of the hop in another direction and other site 1 have partly filled or nearly touching levels, so the energy and moment there may depend on the cell and the k-mesh, and no polaron was sought.", "For the lowest site and saddle of the hop in the easiest direction, the program warned in HSE06+D3(BJ) of excitonic instability.", "For the saddle of the hop in the easiest direction and saddle of the hop in another direction, the program warned in HSE06+D3(BJ) that it couldn't confirm the electronic state as the lowest.", "For the saddle of the hop in the easiest direction, the program warned in HSE06+D3(BJ) that the state's uneven filling of the k-points may be an artefact of exact exchange.", "In HSE06+D3(BJ) the lowest site and saddle of the hop in the easiest direction have partly filled or nearly touching levels, so the energy and moment there may depend on the cell and the k-mesh, and no polaron was sought."]}, "run_times": ["r²SCAN+rVV10 relaxation of a clean slab (126 atoms): 224 s on 16 vCPUs (AMD EPYC).", "search for sites and paths on the learned potential PET-MAD-S v1.6.0 (127 atoms): 1,432 s on 16 vCPUs (AMD EPYC).", "r²SCAN+rVV10 single points that steer the search in the DFT code, 13 runs (127 atoms): 119 to 944 s each on 16 vCPUs (AMD EPYC, Intel Xeon).", "search for sites and paths on the learned potential PET-MAD-S v1.6.0, corrected to the DFT points so far, 11 runs (127 atoms): 236 to 6,690 s each on 16 vCPUs (AMD EPYC, Intel Xeon).", "r²SCAN+rVV10 points that settle a minimum, and its search for lower states, in the DFT code, 2 runs (127 atoms): 692 to 987 s each on 16 vCPUs (AMD EPYC, Intel Xeon).", "r²SCAN+rVV10 points that settle a saddle, and its search for lower states, in the DFT code, 4 runs (127 atoms): 969 to 1,743 s each on 16 vCPUs (AMD EPYC, Intel Xeon).", "r²SCAN+rVV10 single point of a clean slab, with the search for lower states, in the DFT code (126 atoms): 165 s on 16 vCPUs (AMD EPYC).", "r²SCAN+rVV10 states of a free atom in the DFT code (1 atoms): 40 s on 8 vCPUs (AMD EPYC).", "r²SCAN+rVV10 single point of a clean slab, for its band edges, in the DFT code (126 atoms): 7 s on one H200.", "r²SCAN+rVV10 single points for the adatom's vibrations in the DFT code, 3 runs (127 atoms): 349 to 1,117 s each on 16 vCPUs (AMD EPYC, Intel Xeon).", "rev-vdW-DF2 relaxation of a clean slab, 2 runs (126 atoms): 96 to 122 s each on 16 vCPUs (AMD EPYC).", "rev-vdW-DF2 single point of a clean slab, with the search for lower states, in the DFT code (126 atoms): 96 s on 16 vCPUs (AMD EPYC).", "rev-vdW-DF2 states of a free atom in the DFT code (1 atoms): 20 s on 8 vCPUs (AMD EPYC).", "rev-vdW-DF2 points that settle a minimum, and its search for lower states, in the DFT code, 3 runs (127 atoms): 285 to 1,046 s each on 16 vCPUs (AMD EPYC).", "rev-vdW-DF2 points that settle a saddle, and its search for lower states, in the DFT code, 7 runs (127 atoms): 336 to 1,290 s each on 16 vCPUs (AMD EPYC, AMD EPYC 9755, Intel Xeon).", "rev-vdW-DF2 single points that steer the search in the DFT code, 13 runs (127 atoms): 112 to 594 s each on 16 vCPUs (AMD EPYC, AMD EPYC 9755, Intel Xeon).", "PBEsol relaxation of a clean slab, 2 runs (126 atoms): 41 to 105 s each on 16 vCPUs (AMD EPYC).", "PBEsol single point of a clean slab, with the search for lower states, in the DFT code (126 atoms): 71 s on 16 vCPUs (AMD EPYC).", "PBEsol states of a free atom in the DFT code (1 atoms): 11 s on 8 vCPUs (AMD EPYC).", "PBEsol points that settle a minimum, and its search for lower states, in the DFT code (127 atoms): 407 s on 16 vCPUs (Intel Xeon).", "PBEsol points that settle a saddle, and its search for lower states, in the DFT code, 3 runs (127 atoms): 361 to 985 s each on 16 vCPUs (AMD EPYC).", "HSE06+D3(BJ) single point of a clean slab, with the search for lower states, in the DFT code (126 atoms): 57 s on one H200.", "HSE06+D3(BJ) states of a free atom in the DFT code (1 atoms): 29 s on 8 vCPUs (AMD EPYC).", "HSE06+D3(BJ) single point of a clean slab, for its band edges, in the DFT code (126 atoms): 9 s on one H200.", "HSE06+D3(BJ) single points, with the search for lower states, in the DFT code (127 atoms): 610 s on one H200."]}